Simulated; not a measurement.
{"formula": "Hf3Ga2Al2", "space_group": "Immm", "property": "Bader charges", "method": {"name": "r²SCAN, with Bader's analysis of the density", "program": "our DFT code", "known_error": "In our tests on over 100 crystals, our DFT code's and VASP's mean charges of an element differed by 0.01 e in the median, and by about 0.3 e at most, in perchlorates, where our DFT code's match a calculation with all the electrons."}, "notes": ["Sites are numbered by element in the order of the structure's list, and are given only where an element's atoms differ by 0.05 e or more.", "A Bader charge is not an oxidation state: in a salt it's usually smaller, and in an alloy it also counts how the atoms share the space.", "Our own script averages the atoms' charges, and gives any maximum of the density on a bond between two like atoms of a non-metal or metalloid to those atoms.", "Electrons between the atoms, as in an electride, count as an atom's unless the density has a maximum there.", "The values leave out spin–orbit coupling."], "values": {"mean_charges_e": {"Hf": 1.02, "Ga": -1.47, "Al": -0.07}, "charges_of_unlike_sites_e": {"Hf1": 1.24, "Hf2": 0.91}, "mean_basin_volumes_Å3": {"Hf": 16.9, "Ga": 21.3, "Al": 16.0}}, "structure": {"cell": {"a": 3.252, "b": 4.256, "c": 18.103}, "sites": [["Hf", "2a", 0, 0, 0], ["Hf", "4j", 0.5, 0, 0.3011], ["Ga", "4i", 0, 0, 0.4328], ["Al", "4j", 0.5, 0, 0.143]], "relaxed_in": "r²SCAN", "starting_structure": "a calculated one from the Alexandria database"}, "ground_state": {"method": "r²SCAN", "program": "our DFT code", "energy_above_hull_meV_per_atom": 92, "magnetic_order": "none"}, "run_times": {"this_property": ["Our DFT code, r²SCAN single point with Bader charges (7 atoms, 675 k-points): 22 s on 4 vCPUs (AMD EPYC)."]}}